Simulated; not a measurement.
{"formula": "Ge3AsTe6", "space_group": "P2_1/m", "property": "electric field gradients and quadrupole couplings", "method": {"name": "r²SCAN+rVV10", "program": "dft", "known_error": "In our tests on 74 crystals, 83 quadrupole couplings of various elements lay typically 10% from the measured ones, and within 25% four times in five, though small ones can be far off."}, "notes": ["The gradients are for atoms at rest. Vzz is the tensor's principal value of largest size. A coupling is the size of eQVzz/h, for the isotope's tabulated quadrupole moment Q (Stone, IAEA, INDC(NDS)-0833, 2021). A site's number counts its element's sites in the structure's order.", "Spin–orbit coupling is left out, which can move the gradients at and beside Te. In our tests it moved some heavy elements' by next to nothing, and Bi's in Bi₂Se₃ by over half."], "structure": {"cell": {"a": 12.673, "b": 4.062, "c": 12.809, "beta": 118.83}, "sites": [["Ge", "2e", 0.0041, 0.25, 0.3409], ["Ge", "2e", 0.3544, 0.25, 0.9299], ["Ge", "2e", 0.7908, 0.25, 0.7671], ["As", "2e", 0.3751, 0.25, 0.5337], ["Te", "2e", 0.0022, 0.25, 0.131], ["Te", "2e", 0.149, 0.25, 0.689], ["Te", "2e", 0.3912, 0.25, 0.3354], ["Te", "2e", 0.5564, 0.25, 0.159], ["Te", "2e", 0.749, 0.25, 0.9707], ["Te", "2e", 0.7886, 0.25, 0.5287]], "relaxed_in": "r²SCAN+rVV10", "starting_structure": "a calculated one from the Alexandria database"}, "values": {"sites": {"Ge1": {"Vzz_1e21_V_per_m2": -4.3, "asymmetry": 0.31, "isotope": "73Ge", "quadrupole_coupling_size_MHz": 20.4, "highest_NQR_line_MHz": 3.37}, "Ge2": {"Vzz_1e21_V_per_m2": 1.66, "asymmetry": 0.01, "isotope": "73Ge", "quadrupole_coupling_size_MHz": 7.87, "highest_NQR_line_MHz": 1.31}, "Ge3": {"Vzz_1e21_V_per_m2": -1.93, "asymmetry": 0.51, "isotope": "73Ge", "quadrupole_coupling_size_MHz": 9.17, "highest_NQR_line_MHz": 1.49}, "As": {"Vzz_1e21_V_per_m2": -6.23, "asymmetry": 0.35, "Vzz_axis": "at 58° to its shortest bond (to Te)", "isotope": "75As", "quadrupole_coupling_size_MHz": 46.9, "highest_NQR_line_MHz": 23.9}, "Te1": {"Vzz_1e21_V_per_m2": 50.0, "asymmetry": 0.77}, "Te2": {"Vzz_1e21_V_per_m2": -28.4, "asymmetry": 0.2}, "Te3": {"Vzz_1e21_V_per_m2": 28.0, "asymmetry": 0.26}, "Te4": {"Vzz_1e21_V_per_m2": -4.22, "asymmetry": 0.3}, "Te5": {"Vzz_1e21_V_per_m2": 44.7, "asymmetry": 0.77}, "Te6": {"Vzz_1e21_V_per_m2": -44.2, "asymmetry": 0.34}}}, "ground_state": {"method": "r²SCAN+rVV10", "program": "dft", "energy_above_hull_meV_per_atom": 81, "magnetic_order": "none"}, "notes_on_the_results": {"notes": ["By Löwdin's projections, As's p orbital along the axis of Vzz holds 1.14 electrons, and the two across it 1.01 each on average. These counts move charge from anions to cations, so they compare only between sites with like neighbours, and to about 0.03 electron. In our tests an imbalance of under 0.2 electron followed the gradient poorly.", "At Ge1, Ge2, Ge3, Te1, Te2, Te3, Te4, Te5 and Te6, a coarser mesh of k-points may change the gradient by up to a quarter, or by 0.04 × 10²¹ V/m² where it is small.", "The remaining notes are on the crystal's structure and ground state.", "Another structure of this formula, one from our own calculations in space group R3, lies 69 meV per atom below the crystal."]}, "run_times": {"this_property": ["r²SCAN+rVV10 single point with electric field gradients, 2 runs (20 atoms): 39 s (168 k-points) and 41 s (330 k-points) on 16 vCPUs (AMD EPYC).", "r²SCAN+rVV10 single point (20 atoms, 168 k-points): 52 s on 16 vCPUs (AMD EPYC).", "Together these used 35 vCPU-minutes."]}}